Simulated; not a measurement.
{"property": "hyperfine couplings of a paramagnetic defect, as ESR and ENDOR would see them", "host": "4H-SiC", "formula": "SiC", "defect": "B on a site of Si next to Mg on a site of Si", "symbol": "B_Si–Mg_Si", "charge": 1, "spin_S": "1", "lies_on": "the quasi-cubic site of Si and the quasi-cubic site of Si", "method": "Every coupling is calculated by DFT, and not measured, in the plane-wave PAW program VASP 6.6.1 (a patched build), with the tensors as in Szász, Hornos, Marsman and Gali (Phys. Rev. B 88, 075202). Each is under its method's name: the screened hybrid HSE06; DD-PBE0, an unscreened hybrid with a share of 1/ε∞ = 0.151 of exact exchange (with ε∞ from r²SCAN in our DFT code); the meta-GGA r²SCAN; or the GGA PBEsol. With less exact exchange a trapped carrier tends to spread further. The cell has 160 sites, on r²SCAN's lattice from our DFT code, with the Γ point alone, a cutoff of 405 eV and the PAW files B, C, Mg_pv and Si_GW. The starting structure and the spin came from an earlier search over sites, shapes and spins, in r²SCAN and HSE06 in our DFT code. HSE06 relaxed it at that spin, aiming at forces under 0.05 eV/Å. Each method was then made self-consistent at that one structure and spin, from HSE06's orbitals. To show the one k-point's error, which is probably smaller in the hybrids, PBEsol was also run on a 2×2×2 Monkhorst–Pack mesh. The contact term includes VASP's perturbative term for the core's polarisation at B and C, which VASP finds with a GGA's potential in every method. It leaves out the frozen core's polarisation at Mg and Si. The calculation is scalar-relativistic, with no spin–orbit coupling, and so has no g shift and no orbital term. It has no vibrations either. Nuclear spins, moments and abundances are from EasySpin's table, after Stone (IAEA INDC(NDS)-0658 and 0650).", "lab_check": "For nuclei other than transition-metal guests' own, the method passed its check against 73 measured couplings of 45 centres: HSE06's median error in a coupling's size was 7%, with 65 within 30%. DD-PBE0's was 7%, r²SCAN's 10% and PBEsol's 19%. HSE06's median error in 16 measured quadrupole couplings' sizes was 8%, and 58 of 71 centres had the point group of their source's model. Signs weren't checked, and many of the measured values were read from abstracts or from others' tables. Another 8 measured centres have no finished calculation.", "known_error": "In tests in HSE06 on a few centres, the largest coupling of the atom with the most spin changed by up to 7% in a cell twice as large (5 centres, in SiC, AlN, Si₃N₄ and HfO₂), by up to 3% with a higher cutoff and finer grids (9 centres), and by under 1% when relaxed further (10). In the first two of those tests, weaker couplings changed by up to 11% and 6%. All of those were at the Γ point. For five more centres in smaller cells of InGaZnO₄, In₂O₃ and ZnO, three of them at a mean-value point, the higher cutoff and finer grids changed none by over 4%. In narrower gaps the spin reaches further, and the errors are larger: for Se⁺ in Si, in PBEsol, 512 sites on a mesh changed the nearest Si's coupling by about 20%, and a weaker one by over a factor of two. Each PAW file was tested on a few small radicals or free ions, against all-electron X2C in PySCF in the same functional, with the coupling's operator by our own code. Each isotope below has VASP's error in a for the worst test with s-like spin, and for the worst with pure p or d spin, whose a comes from polarisation alone, where there was such a test. Those errors are percentages of the all-electron HSE06 value, and a positive one lies on the side away from zero. With p or d spin, much of r²SCAN's and PBEsol's difference from HSE06 in a is this error in the core's treatment, so b and the atoms' spins compare the functionals more fairly. The field gradients weren't tested in that way. Quadrupole couplings of B, Zn, Ga, Ge and In may be somewhat off. Searching 61 defects again, with three times the random moves, found a lower state at 7 of their 183 stable charges (4%).", "definitions": "Couplings are for H = S·A·I, with the state's whole spin S, and include the sign of the isotope's magnetic moment. The isotropic part a is the contact term. The axial part b is half of the dipolar principal value of largest size, so an axial tensor has a + 2b along its axis and a − b across it. At g = 2, 28.0 MHz splits a line by 1 mT. Vzz is the electric field gradient's principal value of largest size, and η is |Vxx − Vyy|/|Vzz|. In the methods other than HSE06, b and Vzz are from the principal values whose axes lie nearest to HSE06's. An atom's spin is the net spin, in electrons, of all the space that is nearer to it than to any other atom, so a vacancy's is shared among its neighbours. The parts by angular momentum are those within its PAW sphere, which misses much of a diffuse orbital and can take in some of a neighbour's. Places are in Å from the defect's middle. They and the axes are in the Cartesian frame of the primitive cell below. A small v is a vacancy.", "structure_in_HSE06": {"in_words": "One Mg lies 0.33 Å from a 4-fold site of Si, with 4 C at 2.15 to 2.29 Å and 1 B at 2.78 Å. One B lies on a 4-fold site of Si, with 4 C at 1.62 to 1.82 Å. Those two atoms are 2.78 Å apart.", "atoms_as_element_x_y_z_spin": ["Mg 0.81 1.12 -0.12 0.09", "B -0.81 -1.12 0.12 0.00", "C 0.58 -1.08 -0.70 0.01", "C -2.12 -0.38 -0.59 0.00", "C -0.69 -1.22 1.78 0.00", "C -0.36 -2.68 -0.70 0.00", "C -0.82 2.40 -0.69 0.49", "C 0.89 1.42 2.05 0.44", "C 2.54 2.37 -0.67 0.38"]}, "spin_on_all_atoms_by_element": {"HSE06": {"B": 0.0, "C": 1.84, "Mg": 0.09, "Si": 0.07}, "DD-PBE0": {"B": 0.0, "C": 1.82, "Mg": 0.09, "Si": 0.09}, "r²SCAN": {"B": 0.0, "C": 1.86, "Mg": 0.08, "Si": 0.06}, "PBEsol": {"B": 0.0, "C": 1.77, "Mg": 0.08, "Si": 0.15}, "PBEsol on the mesh": {"B": 0.0, "C": 1.76, "Mg": 0.09, "Si": 0.15}}, "isotopes": {"²⁵Mg": {"I": "5/2", "γ/2π_MHz/T": -2.608, "Q_barn": 0.199, "natural_abundance_percent": 10.0, "tests_on_radicals": {"with s-like spin": {"all_electron_a_in_HSE06_MHz": -177, "VASP's_error_percent": {"HSE06": 0, "r²SCAN": -6, "PBEsol": 0}}, "VASP's_error_in_b_in_HSE06_percent": 1}}, "¹¹B": {"I": "3/2", "γ/2π_MHz/T": 13.663, "Q_barn": 0.04059, "natural_abundance_percent": 80.1, "tests_on_radicals": {"with s-like spin": {"all_electron_a_in_HSE06_MHz": 375, "VASP's_error_percent": {"HSE06": 1, "r²SCAN": 2, "PBEsol": 4}}, "with pure p spin": {"all_electron_a_in_HSE06_MHz": -22.0, "VASP's_error_percent": {"HSE06": 99, "r²SCAN": -81, "PBEsol": 5}}, "VASP's_error_in_b_in_HSE06_percent": 2}}, "¹³C": {"I": "1/2", "γ/2π_MHz/T": 10.708, "natural_abundance_percent": 1.07, "tests_on_radicals": {"with s-like spin": {"all_electron_a_in_HSE06_MHz": 288, "VASP's_error_percent": {"HSE06": 1, "r²SCAN": 9, "PBEsol": 5}}, "with pure p spin": {"all_electron_a_in_HSE06_MHz": 83.2, "VASP's_error_percent": {"HSE06": 5, "r²SCAN": 40, "PBEsol": 19}}, "VASP's_error_in_b_in_HSE06_percent": 3}}, "²⁹Si": {"I": "1/2", "γ/2π_MHz/T": -8.465, "natural_abundance_percent": 4.6832, "tests_on_radicals": {"with s-like spin": {"all_electron_a_in_HSE06_MHz": -416, "VASP's_error_percent": {"HSE06": 1, "r²SCAN": -5, "PBEsol": 2}}, "with pure p spin": {"all_electron_a_in_HSE06_MHz": -145, "VASP's_error_percent": {"HSE06": 3, "r²SCAN": -15, "PBEsol": 8}}, "VASP's_error_in_b_in_HSE06_percent": -1}}}, "about_the_shells": "No symmetry was imposed on the runs. The approximate point group has those of the crystal's operations that keep the nearby atoms within 0.07 Å (0.2 Å in a flexible network, if its bonds match), and the main spins and their couplings within 15%, in HSE06 or on a mesh if one was run. Spins and tensors are averaged over it, since the supercell and its k-point often have less symmetry than the defect. Where they split like nuclei by more than that, the group found is too low. A shell is the nuclei of one element that lie about as far from the defect's middle and whose principal values match within about 5% of the largest, by symmetry or by chance. Its values are their mean, and its place, neighbours and axis are those of one of them. Only the defect's own atoms, those with the most spin and the most strongly coupled are given, and none that lies nearly as close to the defect's image in the next cell. The values are for one frozen structure, whose spin can be gathered on fewer atoms than ESR finds. A real centre that hops or tunnels between like distortions shows their average, and one on another of the host's sites may differ.", "approximate_point_group": "C1", "shells": [{"nucleus": "²⁵Mg", "count": 1, "role": "the defect's own", "place_Å": "0.81 1.12 -0.12", "from_the_nearest_atom_with_the_most_spin_Å": 2.15, "neighbours": "4 C at 2.15 to 2.29 Å", "spin_on_each_atom": {"HSE06": 0.087, "DD-PBE0": 0.086, "r²SCAN": 0.084, "PBEsol": 0.077, "PBEsol on the mesh": 0.085}, "spin_in_its_sphere_in_HSE06": {"s": -0.012, "p": 0.032, "d": 0.013}, "isotropic_a_MHz": {"HSE06": 15.6, "DD-PBE0": 12.0, "r²SCAN": 9.03, "PBEsol": 4.46, "PBEsol on the mesh": 5.2}, "axial_b_MHz": {"HSE06": 1.36, "DD-PBE0": 1.26, "r²SCAN": 1.2, "PBEsol": 0.98, "PBEsol on the mesh": 1.1}, "principal_values_in_HSE06_MHz": [18.3, 14.5, 13.9], "axis_of_b_in_HSE06": "0.18 0.93 0.31", "quadrupole_coupling_eQVzz/h_MHz": {"HSE06": -3.85, "DD-PBE0": -3.38, "r²SCAN": -3.28, "PBEsol": -3.07, "PBEsol on the mesh": -2.92}, "η_in_HSE06": 0.97}, {"nucleus": "¹¹B", "count": 1, "role": "the defect's own", "place_Å": "-0.81 -1.12 0.12", "from_the_nearest_atom_with_the_most_spin_Å": 3.62, "neighbours": "4 C at 1.62 to 1.82 Å", "spin_on_each_atom": {"HSE06": 0.0, "DD-PBE0": 0.0, "r²SCAN": 0.001, "PBEsol": 0.003, "PBEsol on the mesh": 0.001}, "isotropic_a_MHz": {"HSE06": -0.63, "DD-PBE0": -0.58, "r²SCAN": -0.63, "PBEsol": -0.47, "PBEsol on the mesh": -0.53}, "core's_part_of_a_in_HSE06_MHz": -0.02, "axial_b_MHz": {"HSE06": 0.15, "DD-PBE0": 0.12, "r²SCAN": 0.1, "PBEsol": 0.04, "PBEsol on the mesh": 0.14}, "principal_values_in_HSE06_MHz": [-0.85, -0.69, -0.33], "axis_of_b_in_HSE06": "0.34 0.93 0.15", "quadrupole_coupling_eQVzz/h_MHz": {"HSE06": 2.09, "DD-PBE0": 2.04, "r²SCAN": 2.04, "PBEsol": 1.91, "PBEsol on the mesh": 1.94}, "η_in_HSE06": 0.29}, {"nucleus": "¹³C", "count": 1, "role": "the one with the most spin in HSE06", "place_Å": "-0.82 2.40 -0.69", "neighbours": "3 Si at 1.85 to 1.87 Å and 1 Mg at 2.15 Å", "spin_on_each_atom": {"HSE06": 0.487, "DD-PBE0": 0.45, "r²SCAN": 0.449, "PBEsol": 0.351, "PBEsol on the mesh": 0.373}, "spin_in_its_sphere_in_HSE06": {"s": 0.015, "p": 0.262}, "isotropic_a_MHz": {"HSE06": 21.2, "DD-PBE0": 17.5, "r²SCAN": 33.8, "PBEsol": 12.2, "PBEsol on the mesh": 13.5}, "core's_part_of_a_in_HSE06_MHz": -26.8, "axial_b_MHz": {"HSE06": 22.9, "DD-PBE0": 21.2, "r²SCAN": 21.6, "PBEsol": 15.8, "PBEsol on the mesh": 17.0}, "principal_values_in_HSE06_MHz": [67.0, -2.21, -1.08], "axis_of_b_in_HSE06": "0.85 -0.42 0.32"}, {"nucleus": "¹³C", "count": 1, "place_Å": "0.89 1.42 2.05", "from_the_nearest_atom_with_the_most_spin_Å": 3.37, "neighbours": "3 Si at 1.86 to 1.87 Å and 1 Mg at 2.19 Å", "spin_on_each_atom": {"HSE06": 0.436, "DD-PBE0": 0.403, "r²SCAN": 0.393, "PBEsol": 0.309, "PBEsol on the mesh": 0.352}, "spin_in_its_sphere_in_HSE06": {"s": 0.014, "p": 0.234}, "isotropic_a_MHz": {"HSE06": 23.4, "DD-PBE0": 19.4, "r²SCAN": 32.4, "PBEsol": 13.3, "PBEsol on the mesh": 16.8}, "core's_part_of_a_in_HSE06_MHz": -23.9, "axial_b_MHz": {"HSE06": 20.3, "DD-PBE0": 18.7, "r²SCAN": 18.6, "PBEsol": 13.6, "PBEsol on the mesh": 15.7}, "principal_values_in_HSE06_MHz": [64.0, 3.8, 2.48], "axis_of_b_in_HSE06": "-0.02 -0.10 0.99"}, {"nucleus": "¹³C", "count": 1, "place_Å": "2.54 2.37 -0.67", "from_the_nearest_atom_with_the_most_spin_Å": 3.36, "neighbours": "3 Si at 1.85 to 1.87 Å and 1 Mg at 2.21 Å", "spin_on_each_atom": {"HSE06": 0.376, "DD-PBE0": 0.349, "r²SCAN": 0.333, "PBEsol": 0.27, "PBEsol on the mesh": 0.307}, "spin_in_its_sphere_in_HSE06": {"s": 0.013, "p": 0.2}, "isotropic_a_MHz": {"HSE06": 24.3, "DD-PBE0": 20.3, "r²SCAN": 30.0, "PBEsol": 14.0, "PBEsol on the mesh": 16.8}, "core's_part_of_a_in_HSE06_MHz": -20.3, "axial_b_MHz": {"HSE06": 17.5, "DD-PBE0": 16.2, "r²SCAN": 15.7, "PBEsol": 11.9, "PBEsol on the mesh": 13.7}, "principal_values_in_HSE06_MHz": [59.2, 7.3, 6.37], "axis_of_b_in_HSE06": "0.84 0.38 -0.39"}, {"nucleus": "²⁹Si", "count": 1, "place_Å": "-0.63 4.11 0.00", "from_the_nearest_atom_with_the_most_spin_Å": 1.85, "neighbours": "4 C at 1.85 to 1.88 Å", "spin_on_each_atom": {"HSE06": -0.003, "DD-PBE0": 0.0, "r²SCAN": -0.003, "PBEsol": 0.004, "PBEsol on the mesh": 0.004}, "spin_in_its_sphere_in_HSE06": {"s": -0.003, "p": -0.007, "d": 0.008}, "isotropic_a_MHz": {"HSE06": 14.3, "DD-PBE0": 12.6, "r²SCAN": 13.3, "PBEsol": 8.98, "PBEsol on the mesh": 8.76}, "axial_b_MHz": {"HSE06": 0.23, "DD-PBE0": 0.23, "r²SCAN": 0.34, "PBEsol": 0.24, "PBEsol on the mesh": 0.22}, "principal_values_in_HSE06_MHz": [14.7, 14.1, 14.0], "axis_of_b_in_HSE06": "0.65 0.51 0.56"}, {"nucleus": "¹³C", "count": 1, "place_Å": "-3.75 2.32 -0.64", "from_the_nearest_atom_with_the_most_spin_Å": 2.93, "neighbours": "4 Si at 1.88 to 1.90 Å", "spin_on_each_atom": {"HSE06": 0.055, "DD-PBE0": 0.057, "r²SCAN": 0.06, "PBEsol": 0.058, "PBEsol on the mesh": 0.057}, "spin_in_its_sphere_in_HSE06": {"s": 0.003, "p": 0.033}, "isotropic_a_MHz": {"HSE06": 6.48, "DD-PBE0": 5.76, "r²SCAN": 8.02, "PBEsol": 4.74, "PBEsol on the mesh": 5.29}, "core's_part_of_a_in_HSE06_MHz": -3.33, "axial_b_MHz": {"HSE06": 3.09, "DD-PBE0": 3.16, "r²SCAN": 3.31, "PBEsol": 2.99, "PBEsol on the mesh": 2.97}, "principal_values_in_HSE06_MHz": [12.7, 3.44, 3.33], "axis_of_b_in_HSE06": "0.98 -0.15 0.09"}, {"nucleus": "²⁹Si", "count": 1, "place_Å": "-0.67 2.32 -2.55", "from_the_nearest_atom_with_the_most_spin_Å": 1.87, "neighbours": "4 C at 1.87 to 1.90 Å", "spin_on_each_atom": {"HSE06": 0.008, "DD-PBE0": 0.009, "r²SCAN": 0.006, "PBEsol": 0.012, "PBEsol on the mesh": 0.013}, "spin_in_its_sphere_in_HSE06": {"s": -0.002, "p": -0.004, "d": 0.01}, "isotropic_a_MHz": {"HSE06": 11.2, "DD-PBE0": 9.96, "r²SCAN": 10.7, "PBEsol": 6.66, "PBEsol on the mesh": 6.58}, "axial_b_MHz": {"HSE06": -0.69, "DD-PBE0": -0.69, "r²SCAN": -0.63, "PBEsol": -0.59, "PBEsol on the mesh": -0.6}, "principal_values_in_HSE06_MHz": [12.0, 11.8, 9.86], "axis_of_b_in_HSE06": "-0.09 0.09 0.99"}], "zero_field_splitting": {"about": "It's for H = D(Sz² − S(S+1)/3) + E(Sx² − Sy²), and has only the electrons' magnetic dipole interaction, in one spin-polarised determinant. That leaves out spin–orbit coupling, which matters beside heavier atoms, or where two spins share one atom or a diatomic. It isn't corrected for spin contamination, which can change it by tens of per cent. A D or an E under about 150 MHz can be wholly the supercell's, and where E is near D/3, D's sign means little. Unless symmetry makes it zero, a small E beside a large D is rough, and is given only as a bound. It missed its check against 8 measured centres in diamond, SiC and h-BN: HSE06's median error in D's size was 42%, with 6 too large, and PBEsol's was 23%.", "D_MHz": {"HSE06": 1655, "DD-PBE0": 1496, "r²SCAN": 1547, "PBEsol": 1152}, "axis_in_HSE06": "0.06 0.94 0.33"}, "agreement_between_methods": {"about": "Each is against HSE06. The overlap is 1 − Σ|s − s′|/Σ(|s| + |s′|) over all atoms, and is 1 where their spins are the same. The counts and the mean are over the shells above that have a principal value of 5 MHz or more in HSE06, and the mean is of the changes' sizes, in the principal value whose axis lies nearest to that of HSE06's largest.", "DD-PBE0": {"overlap_of_the_atoms'_spins": 0.95, "shells_with_the_same_sign_of_a": "7 of 7", "same_strongest_shell": true, "mean_change_in_the_largest_principal_value_percent": 11}, "r²SCAN": {"overlap_of_the_atoms'_spins": 0.93, "shells_with_the_same_sign_of_a": "7 of 7", "same_strongest_shell": true, "mean_change_in_the_largest_principal_value_percent": 13}, "PBEsol": {"overlap_of_the_atoms'_spins": 0.81, "shells_with_the_same_sign_of_a": "7 of 7", "same_strongest_shell": true, "mean_change_in_the_largest_principal_value_percent": 38}}, "host_crystal": {"space_group": "P6_3mc", "primitive_cell_Å": ["3.0779 0.0000 0.0000", "-1.5390 2.6655 0.0000", "0.0000 0.0000 10.0772"], "supercell_matrix": [[0, 4, 0], [2, -1, -1], [-5, -2, 0]], "nearest_image_Å": 12.3}, "run_times": ["a rough start in PBEsol or PBEsol+U, an HSE06 relaxation, and the couplings in HSE06 and then in the three other methods, and in PBEsol on a mesh, in VASP (160 atoms): 3,057 s on 16 vCPUs (Intel Xeon)."]}